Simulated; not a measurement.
{"formula": "CaMgSi2O6", "space_group": "C2/c", "property": "the electronic and static permittivities, Born charges and optical vibrations at Γ", "method": {"name": "the dielectric response, starting from the crystal as relaxed in r²SCAN0", "program": "our DFT code", "run_in": "r²SCAN0", "as_run": ["Our DFT code calculated the response to a field and the vibrations at Γ by perturbation theory in r²SCAN0, for the relaxed crystal. The force constants come from a coarser k-mesh than usual, and are corrected by the change that r²SCAN shows between the two."], "by_quantity": ["birefringence: r²SCAN0, of the electrons alone, at long wavelengths; in size", "refractive index: r²SCAN0, of the electrons alone, at long wavelengths"], "in_general": "Perturbation theory gives the electronic permittivity and, except in most magnets, the Born charges. Where it can't take the ground state's functional, another stands in. Harmonic vibrations give the ions' part. Against measurements, r²SCAN's electronic permittivity was typically 5% off (HSE06's 2%), at worst 31% high or 66% low, and the top frequency 3%. Across 120 crystals, r²SCAN's static permittivity was typically 4% off below 20, and 21% above. Our DFT code gives the electrons' response and force constants. A repeat uses VASP. Our own scripts take slopes where runs give only forces or Berry phases, impose symmetry and sum rules, find the modes, and apply Gonze and Lee's formulas."}, "notes": ["Our DFT code calculated the response to a field and the vibrations at Γ by perturbation theory in r²SCAN0, for the relaxed crystal. The force constants come from a coarser k-mesh than usual, and are corrected by the change that r²SCAN shows between the two."], "structure": {"cell": {"a": 9.708, "b": 8.868, "c": 5.229, "beta": 105.95}, "sites": [["Ca", "4e", 0, 0.1996, 0.25], ["Mg", "4e", 0, 0.5913, 0.25], ["Si", "8f", 0.2136, 0.0933, 0.7698], ["O", "8f", 0.1159, 0.4126, 0.1423], ["O", "8f", 0.1386, 0.2502, 0.6811], ["O", "8f", 0.1497, 0.0172, 0.0035]], "relaxed_in": "r²SCAN0", "starting_structure": "a measured one from the Crystallography Open Database"}, "values": {"electronic_permittivity": 2.7, "static_permittivity": 7.7, "refractive_index": 1.643, "birefringence": 0.031, "lowest_optical_vibration_at_Γ_in_cm⁻¹": 117, "highest_vibration_at_Γ_without_the_longitudinal_shift_in_cm⁻¹": 1099, "highest_vibration_at_Γ_with_the_longitudinal_shift_in_cm⁻¹": 1170}, "notes_on_the_results": {"notes": ["Electronic permittivity ε∞, with the ions held: 2.68 along b, and from 2.66 to 2.76 in the plane of a and c, with a mean of 2.70. Well below the gap and above the vibrations, the mean gives a refractive index of 1.643, and the birefringence is 0.031.", "Born charges in e, as means over directions: Ca +2.40, Mg +2.14, Si +3.19, O1 −1.79 (principal values −2.20, −1.62 and −1.55), O2 −1.79 (principal values −2.20, −1.76 and −1.41), O3 −1.88 (principal values −2.76, −1.46 and −1.41).", "Static permittivity, with the ions free and the cell held: 6.96 along b, and from 7.00 to 9.13 in the plane of a and c, with a mean of 7.70. Of the 5.00 that the ions add to the mean, 1.09 comes from the vibration at 139 cm⁻¹ (kinetic energy 59% Ca and 30% O) and 0.78 from that at 462 cm⁻¹ (64% O and 27% Si). The polar vibrations' mean frequency, weighted by what each adds and taken over inverse squares, is 239 cm⁻¹.", "Optical vibrations at Γ, without the longitudinal shift, run from 117 to 1099 cm⁻¹, and number 57. The lowest one's kinetic energy is 76% Ca, 12% Si and 11% O, and the highest one's 57% O and 43% Si. With the field that a long polar wave brings, the highest frequency in any direction is 1170 cm⁻¹."]}, "run_times": {"this_calculation": ["Our DFT code, r²SCAN0 DFPT Γ-point phonons with their ground state (20 atoms, 18 k-points): 13 min on 16 vCPUs (AMD EPYC).", "Our DFT code, r²SCAN DFPT Γ-point phonons with their ground state, 2 runs (20 atoms): 1.9 min (18 k-points) and 4.5 min (45 k-points) on 16 vCPUs.", "Our DFT code, r²SCAN0 single point (20 atoms, 12 k-points): 13 s on 16 vCPUs (AMD EPYC).", "Our DFT code, r²SCAN0 DFPT permittivity and Born charges with their ground state (20 atoms, 12 k-points): 2.0 min on 16 vCPUs (AMD EPYC).", "Together these used 5.8 vCPU-hours."]}}